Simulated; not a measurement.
{"step": "RuCl2(CO)3* → RuCl(CO)3* + Cl*", "covered_by": "C2H5*, 4 in the cell, or 3.7 a nm²", "face": "RuAl(100)", "about": "Part of a network of reactions for the thermal atomic layer deposition of RuAl on itself. The slab was cut from the crystal at rev-vdW-DF2's lattice (a = 2.993 Å), and is 8.8 Å thick, with its lowest 57% of atoms held and Al outermost. In rev-vdW-DF2 it had the lowest surface energy of 8 endings of 5 low-index faces that aren't polar, each in its smallest cell, at chemical potentials midway between those of the film's equilibria with its two neighbouring solids. In rev-vdW-DF2's tests of this slab with Cl, CO and an adatom, a finer k-mesh than the energies' moved an energy of adsorption by up to 0.02 eV (0.9%), a wider cell (where the site was the same) by 0.02 eV (0.9%), and more held layers by 0.02 eV (1.2%), where the percentages are of those energies' mean size.", "method": "Plane-wave PAW DFT in our DFT code. rev-vdW-DF2 made the structures and vibrations, from starts that learned potentials proposed, and r²SCAN+rVV10, optB88-vdW and RPBE are single points on those structures. optB88-vdW is close kin to rev-vdW-DF2, so their agreement shows little. RPBE has no dispersion, so it binds large fragments too weakly, to the slab and to each other. A star marks what is adsorbed. Energies are electronic, with no zero-point energy unless they say so. PET-MAD ran with D3 dispersion. The slab is Al48Ru36, with its lowest 48 atoms held, in a cell of 1.07 nm² by 27.5 Å, with a dipole correction. Its k-mesh is 2×2 shifted for structures and 3×3 for energies, which are extrapolated from a Gaussian smearing of 0.2 eV. Each energy had a search for lower electronic states. rev-vdW-DF2's also tested for a magnet, and the other methods have spin only where it found one. In a bond or a structure the slab's atoms are marked (s) and the layer's (l), and z is from the slab's highest atom under the layer alone. Atoms count as bonded within 1.22 times the sum of their covalent radii plus 0.1 Å, and hollows of different stacking aren't told apart. Wavenumbers are with the slab held still, so by the reduced mass the stretch of a bond to one of its atoms is too low, by up to about half where that atom is much the lighter. The layer is held still too, so the stretch of a heavy atom's bond to one of its light atoms can be several times too low. The layer's copies are spectators, and whatever the equation names is added to them. Every structure has that same count, which stay whole on the slab but are arranged anew, and its energy is taken against the layer alone, as its own search arranged it, which needn't be the lowest way. What is added can squeeze the spectators into the rest of a small cell, which can cost more than on a wide face at this coverage. Only a metal atom that is added, bare or in a complex, may bond to spectators, and not if one of its ligands is their like. Any other bond to one counts as another species, and so as another step. Whether such a layer would form, or last at a process's temperature, isn't tested here. Each reactant and product is at its lowest found, in a cell of its own with the whole layer. But RuCl2(CO)3* was sought by landing the free molecule, so a lower form may lie behind a barrier. A path may pass through such a form, and the values still count from the given one.", "the_layer_alone_in_rev-vdW-DF2": {"copies_by_their_bonds": {"C to 1 Al": 4}}, "search": "The learned potential PET-MAD began 18 scans and 40 guesses with the bonds half made, tried tops in 96 further arrangements of the spectators, and refined the lowest. DFT tried 4 of its lowest paths, and a lower one may exist. Moves between sites, of the spectators too, are taken to be faster than the step.", "known_errors": ["Against 15 barriers of small molecules on Ru, Rh, Ir and NiAl, derived from measurements (three are those of functionals that match molecular beams, one of them RPBE), the mean absolute error was 0.41 eV (46% of the mean size) in rev-vdW-DF2, 0.50 (55%) in r²SCAN+rVV10, 0.35 (39%) in optB88-vdW and 0.16 (18%) in RPBE. On average rev-vdW-DF2 put the 7 from the gas 0.56 eV (77%) too low, the 5 splittings on the surface 0.29 eV (31%) too low and the 3 recombinations 0.28 eV (22%) too high. In rev-vdW-DF2, 29 differences between them of over 0.2 eV (0.87 on average) were 58% off, and 86% had the right sign. So rev-vdW-DF2 missed our pass mark (0.2 eV and 25%, with differences under 50% off and 85% right in sign). RPBE met it. Trends between faces are barely tested. No measured case had a halogen, a precursor or a large ligand, or was on Mo or a silicide.", "In all 26 whole reactions that were checked against tabulated enthalpies (of metal halides, carbonyls and RuO₄), all four methods put the way from the gaseous precursor to the film too far uphill, by a mean 1.6 to 1.9 eV a molecule (47% to 57% of the mean size). Their spread doesn't show this error, and how it's shared among the steps is unknown.", "That check is of clean faces. Among spectators only two values were checked, water's binding among O on Ru and CO's barrier to burning among O on Rh (with 0.44 of a layer, against the measured 0.5), and the mean absolute error was 0.18 eV (20% of the mean size) in rev-vdW-DF2, 0.33 (37%) in r²SCAN+rVV10, 0.18 (21%) in optB88-vdW and 0.27 (30%) in RPBE. These are too few for a pass.", "A lower arrangement may exist. A fragment that is no step's reactant has seldom had such a start.", "Of 161 random states and tops on covered faces, a search twice as long from another seed found one lower by over 0.1 eV for 29 (18%), by 1.12 eV at most, and only a higher one for 25. It found one for 1 of the 2 that had none.", "In 14 random cases with no spin in the narrower cells, VASP's r²SCAN+rVV10 gave the saddles' heights over their two ends within 0.008 eV of this program's on average (1.0% of their mean size), and 0.04 eV at worst."], "outcome": "The top is a saddle that was converged on DFT's forces, with a negative curvature along its mode. DFT relaxations from its two sides gave the structures before and after it. Those could stop at 0.05 eV/Å, so either may be a shelf and no true minimum.", "top_above_the_reactants_eV": {"covered": {"rev-vdW-DF2": 0.58, "r²SCAN+rVV10": 0.68, "optB88-vdW": 0.6, "RPBE": 0.6, "range": "0.10 eV, 16% of their mean size (0.10 eV without RPBE)"}}, "top_above_the_free_molecule_eV": {"covered": {"rev-vdW-DF2": -2.91, "r²SCAN+rVV10": -3.03, "optB88-vdW": -3.13, "RPBE": -0.67, "range": "2.46 eV, 101% of their mean size (0.22 eV without RPBE)", "signs": "agree"}}, "entrance": "PET-MAD pressed the molecule through the layer onto the slab and lifted it off in several ways, and DFT relaxed only the highest point of the lowest one or two, with the height of its centre held and springs that keep its bonds from stretching far, which can raise it. A point whose layer then moved by over 0.8 Å is passed over, so the easiest way in may be lower. It lay 6.0 Å from the slab, and at -0.29 eV against the free molecule in rev-vdW-DF2. So no clear barrier over the gas was seen, but the potential may hide one further in. The layer moved by up to 0.3 Å in that relaxation, so a point further in may lie higher.", "rates": {"about": "By transition-state theory, at kT/h over the highest in free energy of the top and the two sides, with no tunnelling, diffusion or count of equivalent paths. Where two fragments meet, a constant is per site, and is to be multiplied by both coverages. The adsorbate's atoms vibrate harmonically on a rigid slab, with imaginary modes and those under 50 cm⁻¹ raised to that, which understates the entropy of what is loosely bound. They leave out the layer's own vibrations and the entropy of its arrangements. The products apart have no energy here, so no rise to them is counted.", "°C": [200, 300, 400], "forward": {"rev-vdW-DF2_zero_point_change_to_the_top_eV": -0.03, "rev-vdW-DF2_prefactor_over_the_top_at_300_°C_per_s": "4.3e+12", "log10_rate_constant_per_s": {"rev-vdW-DF2": [6.8, 7.8, 8.6], "r²SCAN+rVV10": [5.7, 7.0, 7.8], "optB88-vdW": [6.6, 7.7, 8.4], "RPBE": [6.6, 7.7, 8.4], "range": [1.1, 0.8, 0.8], "range_without_RPBE": [1.1, 0.8, 0.8]}}, "from_the_gas": {"about": "Of an ideal gas that is trapped at every collision, and then either leaves or takes this step, on 15 sites a nm². It assumes a free way to where the path begins, which may be a ready hole in the layer, so the real chance may be orders of magnitude lower.", "collisions_per_site_and_s_at_10_Pa": [5000.0, 4600.0, 4200.0], "log10_chance_per_collision_if_the_way_in_is_free": {"rev-vdW-DF2": [0.0, 0.0, 0.0], "r²SCAN+rVV10": [0.0, 0.0, 0.0], "optB88-vdW": [0.0, 0.0, 0.0], "RPBE": [-0.2, -1.0, -1.8], "range": [0.2, 1.0, 1.8], "range_without_RPBE": [0.0, 0.0, 0.0]}}}, "in_rev-vdW-DF2": {"apart": {"RuCl2(CO)3*": "Ru to 1 Al; O to 1 Al; Cl to 1 Al (×2)"}, "along_the_path": {"before": {"eV_against_the_top_on_the_structures_mesh": -0.49, "parting_Ru1–Cl9_Å": 2.47, "bonded": "Ru to 1 Al; O to 1 Al; Cl to 1 Al (×2)"}, "top": {"eV_against_the_top_on_the_structures_mesh": 0.0, "parting_Ru1–Cl9_Å": 3.25, "bonded": "Ru to 1 Al; C to 1 Al; O to 1 Al; Cl to 1 Al (×2)"}, "after": {"eV_against_the_top_on_the_structures_mesh": -0.22, "parting_Ru1–Cl9_Å": 3.87, "bonded": "Ru to 2 Al; C to 1 Al; O to 1 Al; Cl to 1 Al (×2)"}}, "at_the_top": {"bonds_to_the_slab_Å": {"Ru1–Al(s)": [2.81], "C6–Al(s)": [2.27], "O7–Al(s)": [1.95], "Cl8–Al(s)": [2.29], "Cl9–Al(s)": [2.23]}, "own_bonds_Å": {"Ru1–C2": 1.88, "C2–O3": 1.16, "Ru1–C4": 1.86, "C4–O5": 1.16, "Ru1–C6": 1.84, "C6–O7": 1.24, "Ru1–Cl8": 2.52}, "bader_charge_e": -2.27, "bader_charges_e": {"Ru1": 0.64, "C2": 0.95, "O3": -1.09, "C4": 0.9, "O5": -1.1, "C6": 0.26, "O7": -1.3, "Cl8": -0.75, "Cl9": -0.78}, "work_function_eV": {"the_layer_alone": 4.12, "with_it": 5.11}, "wavenumbers_cm-1": "73i 43 54 75 88 90 97 111 120 123 179 225 239 256 261 331 373 389 433 465 503 535 563 618 1518 1942 2007", "to_the_nearest_spectators_Å": ["Cl9–H(l) 2.63", "Cl8–H(l) 2.68", "Cl8–H(l) 2.72"], "structure_Å": "Ru1 0.00 0.00 2.54; C2 -0.79 0.35 4.21; O3 -1.32 0.47 5.23; C4 1.17 -1.11 3.45; O5 1.80 -1.85 4.09; C6 -1.16 -1.18 1.74; O7 -1.90 -2.17 1.66; Cl8 1.08 2.24 2.14; Cl9 -2.60 1.88 2.04; Al(s) -0.61 -0.14 -0.20; Al(s) -2.26 -2.57 -0.21; Al(s) 1.07 2.41 -0.15; Al(s) -3.02 1.61 -0.13; H(l) -4.29 -0.10 2.40; H(l) 0.47 4.84 2.43; H(l) 3.78 2.41 1.87"}}, "notes": ["On the clean face's lowest proposed path DFT found no saddle, as it only falls towards the products, so there is no top to compare.", "RuCl2(CO)3* is bound differently on the clean face (Ru to 1 Al; O to 1 Al; Cl to 1 Al (×2)), so the two faces' values are of unlike states."], "doubts": ["Some of these results are doubtful; see the notes after them."], "notes_on_the_results": {"doubts": ["In rev-vdW-DF2 2 of 5 starts of RuCl2(CO)3* on the clean face didn't stay as they were. The lowest of those became Ru(CO)3* + 2 Cl*, 1.53 eV below the given state, which may be short-lived.", "On PET-MAD 28 of 112 starts of RuCl2(CO)3* on the clean face broke up, so it may split as it lands. Its state is only the lowest that stayed whole."]}, "run_times": ["a search for a fragment's layers with the learned potential PET-MAD (168 atoms): 5,379 s on 16 vCPUs (AMD EPYC).", "anneals by molecular dynamics, and relaxations with a learned potential, and not DFT (112 atoms): 123 s on one shared H100.", "relaxations with a learned potential, and not DFT (112 atoms): 1 s on one shared H100.", "rev-vdW-DF2 relaxation of a slab in our DFT code, 5 runs (112 atoms): 76 to 127 s each on 16 vCPUs (AMD EPYC).", "rev-vdW-DF2 single point on a slab in our DFT code, with a search for lower electronic states, 3 runs (112 to 121 atoms): 54 to 587 s each on 16 vCPUs (AMD EPYC, Intel Xeon).", "a search for a fragment's poses with the learned potential PET-MAD (93 atoms): 1,838 s on 16 vCPUs (Intel Xeon).", "a search for a step's saddles with the learned potential PET-MAD, 2 runs (93 to 121 atoms): 855 to 1,589 s each on 16 vCPUs (AMD EPYC, Intel Xeon).", "a search for a fragment's poses among spectators with the learned potential PET-MAD (121 atoms): 2,194 s on 16 vCPUs (Intel Xeon).", "rev-vdW-DF2 search for a saddle and its ends in our DFT code, with the learned potential PET-MAD choosing the steps (121 atoms): 1,268 s on 16 vCPUs (Intel Xeon).", "r²SCAN+rVV10 single point on a slab in our DFT code, with a search for lower electronic states, 2 runs (112 to 121 atoms): 216 to 371 s each on 16 vCPUs (AMD EPYC, Intel Xeon).", "optB88-vdW single point on a slab in our DFT code, with a search for lower electronic states, 2 runs (112 to 121 atoms): 57 to 67 s each on 16 vCPUs (AMD EPYC).", "RPBE single point on a slab in our DFT code, with a search for lower electronic states, 2 runs (112 to 121 atoms): 40 to 54 s each on 16 vCPUs (AMD EPYC, Intel Xeon).", "rev-vdW-DF2 force constants of an adsorbate by finite differences in our DFT code, 2 runs (121 atoms): 999 to 1,291 s each on 16 vCPUs (Intel Xeon)."]}